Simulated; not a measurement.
{"formula": "V2CrCo3Ga2", "space_group": "Pn-3m", "property": "magnetic ground state among collinear orders", "method": {"name": "r²SCAN", "program": "dft", "known_error": "On metals of V to Ni other than oxides and halides in our tests, it told rightly whether a magnet has a net moment or is an antiferromagnet in 82 of 96, made strong magnets' net moments 14% too large on average, and gave moments to 13 of 22 that have no magnetic order. Its competing phases and elements may have used any of our builds. Put on one zero, their energies agreed within 0.13 meV per atom in nine of ten, but about one magnetic run in fifty ended in another state."}, "notes": ["The moments are spins alone, and a site's is that within a sphere whose radius is about 0.4 of its atom's shortest bond.", "The polarisation is averaged over about 0.1 eV.", "Moments that are too large can reverse the polarisation's sign, as they do in iron.", "r²SCAN puts the magnetic metals Cr, Fe and Co too low in energy beside many of their compounds, so one that has been made can seem unstable, most of all where that element is among its competing phases.", "In our tests r²SCAN made most magnetic metals' net moments too large, a few by over half. A weak moment can be several times too large, and even a large one may not be real."], "caution": "Some of these results are doubtful; see the notes after them.", "values": {"magnetic_order": "ferrimagnetic", "kind_of_order_is_decided_in_this_method": true, "net_moment_μB_per_formula_unit": 1.01, "magnetisation_T": 0.12, "site_moments_μB": {"V": 0.41, "Cr": -2.06, "Co": 0.9}, "spin_polarisation_at_fermi_level_percent": 90, "list_of_orders": [{"order": "the ground state's order (spins opposed in all of the Co–Cr pairs at 2.88 Å and none of the Co–Co pairs at 2.88 Å)", "energy_meV_per_magnetic_atom": -77}, {"order": "spins opposed in 2/3 of the Co–Cr pairs at 2.88 Å and 1/3 of the Co–Co pairs at 2.88 Å", "energy_meV_per_magnetic_atom": -43}, {"order": "spins opposed in 5/6 of the Co–Cr pairs at 2.88 Å and 1/3 of the Co–Co pairs at 2.88 Å", "energy_meV_per_magnetic_atom": -39}, {"order": "parallel spins on Cr and Co with V opposed (1.4 μB on Cr and 1.1 μB on Co)", "energy_meV_per_magnetic_atom": 0}]}, "structure": {"origin_choice": 2, "cell": {"a": 5.756}, "sites": [["V", "4b", 0, 0, 0], ["Cr", "2a", 0.25, 0.25, 0.25], ["Co", "6d", 0.25, 0.75, 0.75], ["Ga", "4c", 0.5, 0.5, 0.5]], "relaxed_in": "r²SCAN", "starting_structure": "a calculated one, made by putting other elements into a structure from the Materials Project or the Crystallography Open Database and relaxing it with the learned potential PET-OMat"}, "ground_state": {"method": "r²SCAN", "program": "dft", "energy_above_hull_meV_per_atom": 25}, "notes_on_the_results": {"notes": ["By their coarse meshes of k-points, the list's energies can be several meV off.", "Spins are opposed in all of the Co–Cr pairs at 2.88 Å and in none of the Co–Co pairs at 4.07 Å.", "This is the lowest state found from 36 collinear starts. The list's distances and energies, per Cr or Co atom, are from rougher runs with fewer k-points, on the structure relaxed from parallel spins. With the full k-points, and relaxed only where that promised a gain, this state lies 78 meV per Cr or Co atom below the state whose large Cr and Co spins are parallel. Relaxing this order promised next to no gain, so its structure is the one to which the parallel start relaxed. The list leaves out further states, from −1.1 up.", "The minority spin has a gap of 0.61 eV, with the Fermi level within 0.05 eV of its lower edge."]}}